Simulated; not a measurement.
{"formula": "La4InBiN", "space_group": "Cmcm", "property": "relaxed structure and formation energy", "method": {"name": "r²SCAN+rVV10", "program": "dft", "known_error": "On compounds with a large volume per atom in our tests, it missed measured formation enthalpies by 0.06 eV per atom and volumes by 1.7% on average. Its competing phases and elements may have used any of our builds. Put on one zero, their energies agreed within 0.13 meV per atom in nine of ten, but about one magnetic run in fifty ended in another state."}, "notes": ["The values with spin–orbit coupling rest on a further run, with no atom moved and the spins started along c. All the others leave it out.", "The hull is built from a list of measured and predicted phases of these elements, in the same method. Most of those were relaxed by a learned potential and then loosely by DFT, which in a few left the potential's cell as it was.", "Without spin–orbit coupling, which lowers free atoms of Tl, Pb, Bi and Po, the cohesive energy is too high.", "The states at the Fermi level are averaged over about 0.1 eV.", "A label such as La1 counts that element's sites, in the structure's order.", "The formation energy is relative to double hcp La, fcc In, rhombohedral Bi and N₂ molecules.", "Our list of phases has no other structure of this formula, so none was compared."], "caution": "Some of these results are doubtful; see the notes after them.", "values": {"formation_energy_eV_per_atom": -1.034, "energy_above_hull_meV_per_atom": 99, "cohesive_energy_eV_per_atom": 4.88, "band_gap_eV": 0.0, "states_at_fermi_level_per_eV_per_atom": 0.73, "unenhanced_sommerfeld_coefficient_mJ_per_K2_per_mol_of_atoms": 1.72, "density_g_per_cm3": 6.97, "volume_Å3_per_atom": 30.42, "magnetic_order": "ferromagnetic", "kind_of_order_is_decided_in_this_method": false, "net_moment_μB_per_formula_unit": 0.41, "formation_energy_with_spin_orbit_eV_per_atom": -1.029, "band_gap_with_spin_orbit_eV": 0.0, "states_at_fermi_level_with_spin_orbit_per_eV_per_atom": 0.74, "dimensions_of_bonding": 3, "is_polar": false, "nearest_neighbours_Å": {"La–N": 2.38, "La–In": 3.21, "La–Bi": 3.46}, "neighbours": {"La1": "3 In (1 at 3.21 and 2 at 3.55 Å), 2 Bi at 3.55 Å and 4 La at 4.03 Å", "La2": "1 N at 2.38 Å, 3 Bi (1 at 3.46 and 2 at 3.49 Å), 2 In at 3.51 Å and 4 La at 3.79 Å", "La3": "2 N at 2.51 Å (180° apart), 2 In at 3.45 Å, 8 La at 3.47 to 4.03 Å and 2 Bi at 3.50 Å", "In": "9 La at 3.21 to 3.55 Å", "Bi": "9 La at 3.46 to 3.55 Å", "N": "5 La (1 at 2.38 and 4 at 2.51 Å) [NLa₅ square pyramid]"}, "lowest_mixture_of_other_formulas": [{"formula": "La3InN", "space_group": "Pm-3m", "share_of_atoms": 0.714, "formation_energy_eV_per_atom": -1.064, "structure_is_from": "the Materials Project"}, {"formula": "LaBi", "space_group": "Fm-3m", "share_of_atoms": 0.286, "formation_energy_eV_per_atom": -1.305, "structure_is_from": "the Materials Project"}], "energy_above_that_mixture_meV_per_atom": 99}, "structure": {"cell": {"a": 6.953, "b": 17.659, "c": 6.937}, "sites": [["La", "4c", 0, 0.069, 0.25], ["La", "4c", 0, 0.4131, 0.25], ["La", "8d", 0.25, 0.25, 0], ["In", "4c", 0, 0.8871, 0.25], ["Bi", "4c", 0, 0.6091, 0.25], ["N", "4c", 0, 0.2784, 0.25]], "relaxed_in": "r²SCAN+rVV10", "before_relaxation": {"source": "a calculated one from the Alexandria database", "space_group": "Cmcm", "cell": {"a": 7.138, "b": 16.868, "c": 7.132}, "sites": [["La", "4c", 0, 0.088, 0.25], ["La", "4c", 0, 0.4077, 0.25], ["La", "8d", 0.25, 0.25, 0], ["In", "4c", 0, 0.8889, 0.25], ["Bi", "4c", 0, 0.6068, 0.25], ["N", "4c", 0, 0.2483, 0.25]]}}, "notes_on_the_results": {"notes": ["DFT reaches this structure both by itself and after a learned potential has taken the relaxation's first steps. No distortion of lower symmetry was looked for, except any that an order of spins or orbitals brings, so the crystal may be unstable against one.", "The crystal's relaxation moved far from the starting structure.", "The magnetic order is undecided, since the lowest states are too close to rank with confidence. DFT often gives a metal weak moments that the real one lacks, so this one's may not be real."]}, "run_times": {"relaxation_and_ground_state": ["The learned potential PET-MAD, first guess at the structure, which DFT may not use (14 atoms): 11 s on 4 vCPUs (AMD EPYC).", "r²SCAN+rVV10 single point, 4 runs (14 atoms): from 19 s (72 k-points, light settings) to 52 s (24 k-points, spin-polarised) on 4 vCPUs (Intel Xeon), summing to 2.3 min.", "r²SCAN+rVV10 single point, 27 runs: from 8 s (14 atoms, 72 k-points, spin-polarised, light settings) to 67 s (28 atoms, 72 k-points, spin-polarised, light settings) on 16 vCPUs, summing to 12 min.", "r²SCAN+rVV10 relaxation, 5 runs (14 atoms): from 10 s (120 k-points, 4 steps) to 34 s (120 k-points, 12 steps) on 16 vCPUs (AMD EPYC), summing to 2.3 min.", "r²SCAN+rVV10 single point with band energies (14 atoms, 200 k-points, bands at 114 k-points, spin-polarised): 42 s on 16 vCPUs (AMD EPYC).", "r²SCAN+rVV10 single point with density of states (14 atoms, 75 k-points, 600-point k-mesh for the density of states, spin-polarised): 26 s on 16 vCPUs (AMD EPYC).", "r²SCAN+rVV10+SOC single point with density of states (14 atoms, 75 k-points, 600-point k-mesh for the density of states): 2.5 min on 16 vCPUs (AMD EPYC).", "Together these used 4.8 vCPU-hours."]}}